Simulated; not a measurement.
{"formula": "Ta3SiN", "space_group": "Cmcm", "property": "relaxed structure and formation energy", "method": {"name": "r²SCAN", "program": "dft", "known_error": "On compounds other than oxides and halides in our tests, it missed measured formation enthalpies by 0.06 eV per atom and volumes by 1.6% on average. Its competing phases and elements may have used one too. Put on one zero, their energies agreed within 0.13 meV per atom in nine of ten, but about one magnetic run in fifty ended in another state."}, "notes": ["A learned potential took the relaxation's first steps, and DFT finished it. No distortion of lower symmetry was looked for, except any that an order of spins or orbitals brings, so the crystal may be unstable against one.", "The values with spin–orbit coupling rest on a further run, with no atom moved. All the others leave it out.", "The hull is built from a list of measured and predicted phases of these elements, in the same method. Most of those were relaxed by a learned potential and then loosely by DFT, which in a few left the potential's cell as it was.", "In our tests the cohesive energies of 22 transition metals missed by 0.4 eV per atom on average, and a compound carries its elements' errors in proportion.", "The states at the Fermi level are averaged over about 0.1 eV.", "A label such as Ta1 counts that element's sites, in the structure's order.", "The formation energy is relative to bcc Ta, diamond Si and N₂ molecules.", "Our list of phases has no other structure of this formula, so none was compared."], "structure": {"cell": {"a": 3.314, "b": 10.337, "c": 8.103}, "sites": [["Ta", "4c", 0, 0.0583, 0.25], ["Ta", "8f", 0, 0.3612, 0.051], ["Si", "4c", 0, 0.7467, 0.25], ["N", "4a", 0, 0, 0]], "relaxed_in": "r²SCAN", "before_relaxation": {"source": "a calculated one from the Alexandria database", "space_group": "Cmcm", "cell": {"a": 3.331, "b": 10.388, "c": 8.168}, "sites": [["Ta", "4c", 0, 0.0565, 0.25], ["Ta", "8f", 0, 0.3617, 0.0512], ["Si", "4c", 0, 0.7465, 0.25], ["N", "4a", 0, 0, 0]]}}, "values": {"formation_energy_eV_per_atom": -0.842, "energy_above_hull_meV_per_atom": 84, "cohesive_energy_eV_per_atom": 7.51, "band_gap_eV": 0.0, "states_at_fermi_level_per_eV_per_atom": 0.33, "unenhanced_sommerfeld_coefficient_mJ_per_K2_per_mol_of_atoms": 0.78, "density_g_per_cm3": 14.0, "volume_Å3_per_atom": 13.88, "magnetic_order": "none", "formation_energy_with_spin_orbit_eV_per_atom": -0.842, "band_gap_with_spin_orbit_eV": 0.0, "states_at_fermi_level_with_spin_orbit_per_eV_per_atom": 0.33, "dimensions_of_bonding": 3, "is_polar": false, "nearest_neighbours_Å": {"Ta–N": 2.11, "Ta–Si": 2.56}, "neighbours": {"Ta1": "2 N at 2.11 Å (147° apart), 3 Si (2 at 2.56 and 1 at 3.22 Å) and 10 Ta (4 at 3.06, 4 at 3.08 and 2 at 3.31 Å)", "Ta2": "2 N at 2.23 Å (96° apart), 3 Si (2 at 2.60 and 1 at 2.68 Å) and 10 Ta at 2.95 to 3.31 Å", "Si": "9 Ta (8 at 2.56 to 2.68 and 1 at 3.22 Å)", "N": "6 Ta (2 at 2.11 and 4 at 2.23 Å) [NTa₆ octahedron, angles 84 to 96°]"}, "shortest_distances_of_other_pairs_Å": {"Si–Si": 3.31}, "lowest_mixture_of_other_formulas": [{"formula": "Ta5Si3", "space_group": "I4/mcm", "share_of_atoms": 0.533, "formation_energy_eV_per_atom": -0.669, "structure_is_from": "the Materials Project"}, {"formula": "TaN", "space_group": "P-62m", "share_of_atoms": 0.267, "formation_energy_eV_per_atom": -1.359, "structure_is_from": "the Materials Project"}, {"formula": "Ta2N", "space_group": "P-31m", "share_of_atoms": 0.2, "formation_energy_eV_per_atom": -1.035, "structure_is_from": "the Materials Project"}], "energy_above_that_mixture_meV_per_atom": 84}, "notes_on_the_results": {"notes": ["No lower state came from starting with parallel spins."]}, "run_times": {"relaxation_and_ground_state": ["The learned potential PET-MAD, first guess at the structure, which DFT may not use (10 atoms): 9 s on 4 vCPUs (Intel Xeon).", "r²SCAN single point, 5 runs (10 atoms): from 9 s (288 k-points, light settings) to 21 s (600 k-points) on 4 vCPUs (AMD EPYC), summing to 76 s.", "r²SCAN relaxation (10 atoms, 288 k-points, 6 steps): 15 s on 16 vCPUs (AMD EPYC).", "r²SCAN single point with band energies (10 atoms, 324 k-points, bands at 274 k-points): 12 s on 16 vCPUs (AMD EPYC).", "r²SCAN single point with density of states (10 atoms, 144 k-points, 1,152-point k-mesh for the density of states): 11 s on 16 vCPUs (AMD EPYC).", "r²SCAN+SOC single point with density of states (10 atoms, 144 k-points, 1,152-point k-mesh for the density of states): 22 s on 16 vCPUs (AMD EPYC).", "Together these used 22 vCPU-minutes."]}}